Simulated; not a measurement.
{"formula": "Y2ScN3", "space_group": "P-3m1", "property": "point defect", "of": {"defect": "Zr on Sc's site"}, "method": {"name": "HSE06 supercell at one k-point, with the atoms held where r²SCAN left them after a search in PBEsol, and corrected for its size", "program": "VASP 6.6.1, with our DFT code for the band gap and the permittivities, and pydefect 0.10.1 for the correction", "known_error": "Twenty donors' levels were 0.13 eV from measured ones on average, but the eight deeper than 0.1 eV were 0.3 off and the worst 1.2."}, "notes": ["Charges from +1 to −1 were calculated, in a supercell of 54 atoms whose images lie 10.1 Å apart. There, at one mean-value k-point, away from Γ, VASP relaxed nine defect structures with PBEsol, and then, with r²SCAN, the best at each charge that the defect held. A relaxation stops, often at its first step in the second functional, once it is predicted to gain under 4 meV more in the first or 8 meV in the second, and that gain is counted. One that runs out of steps may have up to 50 meV left. The size correction (after Kumagai and Oba) uses a static permittivity of 67 to 70 by axis.", "Only the nearest neighbours are listed, so longer bonds may be left out.", "A shallow level's depth isn't the hybrid's own, since the model takes its mass and permittivity from the study in r²SCAN."], "caution": "Some of these results are doubtful; see the notes after them.", "values": {"host_band_gap_eV": 0.99, "stable_charges": [1, 0], "further_charges_may_be_stable": true, "transition_levels": [{"charges": "+1/0", "above_valence_band_eV": 0.99, "below_conduction_band_eV": 0.0, "kind": "shallow donor"}]}, "structure": {"cell": {"a": 3.373, "c": 8.256}, "sites": [["Y", "2d", "1/3", "2/3", 0.3266], ["Sc", "1a", 0, 0, 0], ["N", "1b", 0, 0, 0.5], ["N", "2d", "1/3", "2/3", 0.8458]], "relaxed_in": "r²SCAN", "starting_structure": "a calculated one from the Open Quantum Materials Database"}, "ground_state": {"method": "r²SCAN", "program": "our DFT code", "energy_above_hull_meV_per_atom": 51, "magnetic_order": "none"}, "notes_on_the_results": {"notes": ["VASP then ran HSE06 on two of the defect's structures and on the perfect cell, with the atoms held. Those are the states that were stable in r²SCAN or might become so, with any other spin that lay lowest in PBEsol but that neither of the two could hold, and the hybrid hasn't tested any other charge. The valence-band top is the perfect cell's highest level, moved by r²SCAN's step from its k-point to the true top, and the gap of 1.0 eV is HSE06's by our DFT code.", "As the Fermi level rises through the gap, the defect's charge goes from +1 to 0. (+1/0) is shallow: no deeper state of its electron was found, and a hydrogen-like model with a calculated band mass of 0.24 free-electron masses binds it by under 0.01 eV. No negative state was found to be stable in the gap.", "Counting from the valence-band top, the study from r²SCAN's energies, in the same gap, has (+1/0) shallow, under 0.01 eV from the conduction-band bottom by a hydrogen-like model.", "At a charge of +1, it has 6 N at 2.29 Å, where Sc had 6 N at 2.33 Å.", "In HSE06 some of the charge is in a band at a charge of 0, so that state is left out.", "Where Zr has a partly filled d or f shell, its levels are less sure, since its structures and spins come from semilocal functionals, and a hybrid too can misplace such a shell. At a charge of −1 the extra electrons spread widely from each of the search's usual starting structures that settled in PBEsol, whose conduction band lies too low. So three distorted starting structures were relaxed again at a k-point where that band lies 0.19 eV higher. None gave a settled structure with those electrons localised in the gap. A DX centre isn't ruled out.", "These further numbers aren't settled. A state at a charge of 0 isn't counted, since some of the charge is in a band. If it is counted, then by HSE06's own states, at +1 and 0, (+1/0) lies 1.05 eV inside the conduction band. The energy of so spread an electron depends on the cell. At its one k-point, the perfect crystal's lowest empty level lies 1.36 eV above the conduction-band bottom, and the electron gains up to 0.18 eV by exchange with itself.", "The remaining notes are on the crystal's structure and ground state.", "In r²SCAN, a gap as narrow as this crystal's is often half the real one, or less."]}, "run_times": {"this_property": ["Our DFT code, r²SCAN single point (6 atoms, 144 k-points): 4 s on 4 vCPUs (Intel Xeon 6975P-C).", "Our DFT code, HSE06 single point with band energies (6 atoms, 243 k-points, bands at 1 k-point): 21 s on 16 vCPUs (AMD EPYC).", "Our DFT code, r²SCAN single point with band energies (6 atoms, 243 k-points, bands at 4 k-points): 7 s on 4 vCPUs (Intel Xeon Platinum 8488C).", "Our DFT code, r²SCAN DFPT Γ-point phonons, permittivity and Born charges with their ground state (6 atoms, 243 k-points, 1,125-point k-mesh for the density and further k-points of its own for the field's response): 87 s on 4 vCPUs (AMD EPYC 9R45).", "pydefect, finite-size charge corrections, 9 runs: 1 to 2 s each on 4 vCPUs (AMD EPYC), summing to 13 s.", "Its runs, timed or not, include those on the perfect crystal, and the semilocal search for the defect's structures."]}}